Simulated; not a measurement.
{"formula": "HfCo3B2", "space_group": "P6/mmm", "property": "electron–phonon coupling and superconductivity", "method": {"name": "An attempt at harmonic phonons and their coupling to the electrons by linear response in r²SCAN, without spin–orbit coupling", "program": "dft", "known_error": "In our tests, several metals that have been made had an imaginary phonon in PBEsol, and of the 48 that didn't, three had one in r²SCAN."}, "notes": ["The remaining notes are on the crystal's structure and ground state.", "A real form can lie above another if it is made at high pressure or temperature. DFT can also misrank two forms, as r²SCAN puts rutile above anatase, and hcp Co above bcc.", "r²SCAN puts the magnetic metals Cr, Fe and Co too low in energy beside many of their compounds, so one that has been made can seem unstable, most of all where that element is among its competing phases."], "caution": "The crystal's structure or ground state is in some doubt; see the notes after the results.", "values": {"electron_phonon_coupling_lambda": null, "superconducting_temperature_K": null}, "structure": {"cell": {"a": 4.791, "c": 3.025}, "sites": [["Hf", "1a", 0, 0, 0], ["Co", "3g", 0.5, 0, 0.5], ["B", "2c", "1/3", "2/3", 0]], "relaxed_in": "r²SCAN", "starting_structure": "a measured one from the Crystallography Open Database"}, "ground_state": {"method": "r²SCAN", "program": "dft", "energy_above_hull_meV_per_atom": 47, "magnetic_order": "none"}, "notes_on_the_results": {"notes": ["No value is given. In r²SCAN it has an imaginary harmonic phonon, of 15.3i meV at q = (0, 0, 0.5) in the reciprocal axes of the cell that is given. The crystal may distort, or be held by its atoms' own motion, or the functional may be wrong. Over the two modes of that frequency, B has 56% of the atoms' mean square displacement and Co 44%. That displacement is 56% in the plane of a and b and 44% along c. Of the mean square motion between B and its nearest neighbours (Co), nearly all is across the bonds.", "The remaining notes are on the crystal's structure and ground state.", "Another structure of this formula, one from the Materials Project in space group R-3m, lies 15 meV per atom below the crystal."]}, "run_times": {"this_property": ["r²SCAN single point, 2 runs (6 atoms): 5 s (200 k-points) and 9 s (1,936 k-points) on 4 vCPUs (AMD EPYC).", "r²SCAN relaxation (6 atoms, 768 k-points, 4 steps): 10 s on 4 vCPUs (AMD EPYC).", "r²SCAN relaxation (6 atoms, 1,936 k-points, 5 steps): 8 s on 16 vCPUs (AMD EPYC).", "r²SCAN DFPT electron–phonon coupling with its ground state, Boltzmann resistivity and Eliashberg equations, stopped early after an imaginary phonon (6 atoms, 972 k-points, 36-point q-mesh): 2.7 min on 60 vCPUs (Intel Xeon).", "Together these used 2.8 vCPU-hours."]}}